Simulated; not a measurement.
{"formula": "BaAlSn2", "space_group": "Cmcm", "property": "orbital make-up of the electronic states", "method": {"name": "r²SCAN, with Löwdin's projections of the states", "program": "our DFT code", "known_error": "In our tests on 61 crystals, our DFT code and VASP agreed within 0.05 eV on a centre and 1 point on a share nine times in ten, but another choice of orbitals often changes a share by 10 to 60% of itself, and typically moves a centre by 0.1 eV, or by 0.3 for an early metal's d and 0.7 for a metal's p."}, "notes": ["Our DFT code projects the states on free atoms' orbitals, made orthogonal by Löwdin's method, and our own script averages over energy, so counts and shares are approximate.", "A shell's centre is the mean energy of the middle 80% of its filled states, over all its element's atoms, and its marks are the means around their 10% and 90% points. Its count includes its share of the bonds, so a formally empty shell has one too.", "Energies are from the Fermi level, and states are counted down to −17 eV. A shell may have gaps between its marks, so its centre is a mean and needn't be a level. Weight in a distant band can pull a mark far out, and the centre too.", "Densities of states are of both spins, and are converged to about 5%, except beside narrow peaks and in dips. Those at the Fermi level are averaged over about 0.1 eV, so beside a steep edge they take in its tail.", "The rest of the states lies in shells that aren't named, such as most elements' outer s, or in no orbital, as between the atoms. Most metals' empty p shells aren't projected on, so their neighbours' counts and shares take in part of that weight.", "The empty d shell of Ba is projected on for the shares, and not for the counts.", "The d shell of Ba is wide enough to take in part of the neighbours' states, so its weight at the Fermi level can be too high.", "These states are calculated without spin–orbit coupling, which would split Ba 5p and Sn 5p."], "values": {"filled_shells": {"Ba 5p": {"electrons_per_atom": 6.0, "centre_eV": -14.15, "lower_mark_eV": -14.3, "upper_mark_eV": -13.9}, "Al 3p": {"electrons_per_atom": 2.3, "centre_eV": -3.73, "lower_mark_eV": -8.6, "upper_mark_eV": -0.9}, "Sn 5s": {"electrons_per_atom": 1.5, "centre_eV": -7.42, "lower_mark_eV": -9.4, "upper_mark_eV": -2.6}, "Sn 5p": {"electrons_per_atom": 3.1, "centre_eV": -2.63, "lower_mark_eV": -6.7, "upper_mark_eV": -0.7}}, "states_at_the_fermi_level_per_eV_per_atom": 0.37, "mean_states_per_eV_per_atom_in_ranges_from_the_fermi_level": {"−1.5 to 0 eV": 0.44, "−0.3 to 0 eV": 0.38, "0 to 0.3 eV": 0.35, "0 to 1.5 eV": 0.45}, "shares_at_the_fermi_level_percent": {"Sn 5p": 48, "Ba 5d": 20, "Al 3p": 13, "Sn 5s": 9, "the rest": 9}, "states_at_the_fermi_level_per_eV_per_atom_of_its_element": {"Ba 5d": 0.3, "Al 3p": 0.19, "Sn 5s": 0.068, "Sn 5p": 0.36}}, "structure": {"cell": {"a": 5.19, "b": 18.678, "c": 5.04}, "sites": [["Ba", "4c", 0, 0.104, 0.25], ["Al", "4c", 0, 0.3175, 0.25], ["Sn", "4c", 0, 0.4622, 0.25], ["Sn", "4c", 0, 0.7502, 0.25]], "relaxed_in": "r²SCAN", "starting_structure": "a calculated one from the Alexandria database"}, "ground_state": {"method": "r²SCAN", "program": "our DFT code", "energy_above_hull_meV_per_atom": 47, "magnetic_order": "none"}, "notes_on_the_results": {"notes": ["Within 1.5 eV of the Fermi level the density of states, per eV and atom and averaged over about 0.1 eV, is highest (0.59) at the lower end of that range. Within 1.5 eV of the Fermi level it is lowest (0.34) at −0.80 eV."]}, "run_times": {"this_property": ["Our DFT code, r²SCAN single point with density of states, 2 runs (8 atoms, 7×7×7 k-mesh, 13×13×13 k-mesh for the density of states): 31 to 33 s each on 16 vCPUs (AMD EPYC).", "Of these, the runs added for the analysis of the shells (methods run: r²SCAN) used 8.3 vCPU-minutes.", "Of these, the runs added for the analysis of the Fermi level (methods run: r²SCAN) used 8.8 vCPU-minutes.", "A calculation may also rest on runs that weren't added for it."]}}